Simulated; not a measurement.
{"formula": "AlAsO4", "space_group": "I-4", "property": "phonon spectrum", "method": {"name": "harmonic phonons by finite displacements in r²SCAN", "program": "The DFT code for the forces and phonopy 4.13 for the interpolation, with our own scripts for the force constants and sums", "known_error": "In our tests of r²SCAN on insulators without moments, the highest optical frequency at Γ, without any longitudinal shift, was typically 1.3% from the measured one (91 crystals) and the entropy at 298 K 1.2% (62), with nine in ten within about 6 and 4%, but one soft polar mode was 30% too low."}, "notes": ["The force constants are from frozen waves at 10 distinct wavevectors, on a superlattice that is at least 14 Å across.", "The LO–TO splitting is from Born charges and ε∞ found by perturbation theory with r²SCAN.", "The optical frequencies at Γ are without the shift of the longitudinal modes.", "The sums over the modes are given whether or not the crystal survives to each temperature, and leave out anharmonicity and thermal expansion.", "An instability between the calculated wavevectors could be missed, as could a weak one to a uniform strain.", "The Debye temperature is that of a Debye spectrum with the same mean frequency, and can lie far from the usual one, which rests on the sound waves.", "The dispersion's lines are in the reciprocal axes of the conventional cell, and run from Γ up to the wave that doubles the primitive cell. A point with * is interpolated, which is least sure for the lowest branches, and can make a real mode imaginary. At ζ = 0 the longitudinal modes have their shift for that direction.", "Wavevectors q are in the reciprocal axes of the conventional cell.", "The remaining notes are on the crystal's structure and ground state.", "A real form can lie above another if it is made at high pressure or temperature. DFT can also misrank two forms, as r²SCAN puts rutile above anatase, and hcp Co above bcc.", "The gap in r²SCAN is typically 20 to 30% too narrow, by our tests."], "caution": "The crystal's structure or ground state is in some doubt; see the notes after the results.", "structure": {"cell": {"a": 5.088, "c": 7.556}, "sites": [["Al", "2a", 0, 0, 0], ["As", "2c", 0, 0.5, 0.25], ["O", "8g", 0.1268, 0.2587, 0.126]], "relaxed_in": "r²SCAN", "starting_structure": "a calculated one from the Materials Project"}, "values": {"has_imaginary_modes": false, "highest_frequency_cm-1": 1036, "optical_frequencies_at_gamma_cm-1": [141, 141, 303, 337, 359, 359, 359, 367, 585, 613, 613, 919, 935, 935, 980], "highest_longitudinal_frequency_at_gamma_cm-1": 1036, "frequencies_at_zone_boundary_cm-1": {"q = (0, 0, 1)": [38, 38, 188, 210, 210, 246, 307, 307, 323, 362, 481, 544, 647, 647, 935, 935, 1007, 1012], "q = (1/2, 0, 1/2)": [40, 47, 153, 195, 212, 223, 289, 340, 347, 375, 434, 588, 606, 648, 924, 936, 1002, 1011], "q = (1/2, 1/2, 0)": [87, 87, 171, 178, 191, 257, 268, 301, 359, 369, 494, 557, 622, 634, 925, 929, 1005, 1020]}, "dispersion_cm-1": {"(ζ, 0, 0)": {"ζ = 0": [0, 0, 0, 141, 145, 303, 337, 359, 359, 367, 390, 585, 613, 646, 919, 935, 980, 1036], "ζ = 1/4*": [31, 49, 72, 151, 159, 284, 323, 336, 362, 374, 414, 591, 604, 650, 919, 936, 987, 1030], "ζ = 1/2": [40, 105, 139, 165, 198, 228, 308, 326, 361, 367, 448, 569, 615, 655, 924, 936, 999, 1017], "ζ = 3/4*": [44, 106, 158, 187, 204, 251, 289, 317, 347, 361, 473, 544, 638, 654, 931, 935, 1005, 1013], "ζ = 1": [38, 38, 188, 210, 210, 246, 307, 307, 323, 362, 481, 544, 647, 647, 935, 935, 1007, 1012]}, "(ζ, ζ, 0)": {"ζ = 0": [0, 0, 0, 141, 145, 303, 337, 359, 359, 367, 390, 585, 613, 646, 919, 935, 980, 1036], "ζ = 1/8*": [30, 40, 43, 144, 155, 296, 326, 342, 366, 366, 411, 588, 608, 645, 919, 934, 984, 1034], "ζ = 1/4": [63, 69, 85, 155, 184, 270, 305, 331, 362, 367, 446, 588, 603, 643, 921, 933, 992, 1029], "ζ = 3/8*": [81, 83, 131, 170, 215, 239, 286, 313, 360, 368, 478, 569, 613, 639, 923, 931, 1001, 1023], "ζ = 1/2": [87, 87, 171, 178, 191, 257, 268, 301, 359, 369, 494, 557, 622, 634, 925, 929, 1005, 1020]}, "(0, 0, ζ)": {"ζ = 0": [0, 0, 0, 141, 141, 303, 359, 359, 359, 367, 408, 593, 613, 613, 935, 935, 980, 1030], "ζ = 1/4*": [24, 24, 49, 148, 148, 305, 340, 353, 353, 373, 419, 588, 618, 618, 935, 935, 983, 1029], "ζ = 1/2": [37, 37, 101, 170, 170, 302, 320, 337, 337, 370, 444, 573, 631, 631, 935, 935, 990, 1025], "ζ = 3/4*": [38, 38, 154, 196, 196, 273, 317, 317, 321, 365, 469, 554, 643, 643, 935, 935, 1000, 1018], "ζ = 1": [38, 38, 188, 210, 210, 246, 307, 307, 323, 362, 481, 544, 647, 647, 935, 935, 1007, 1012]}}, "density_of_states": {"bin_width_cm-1": 100, "percent_of_modes": [10, 14, 13, 18, 6, 6, 11, 0, 0, 14, 9]}, "mean_frequency_cm-1": 467, "mean_frequency_by_element_cm-1": {"Al": 479, "As": 340, "O": 495}, "debye_temperature_of_the_mean_frequency_K": 895, "widest_gap_cm-1": 263, "branch_groups": [{"branches": 10, "range_cm-1": [0, 377], "kinetic_energy_percent": {"O": 67, "As": 20, "Al": 13}}, {"branches": 1, "range_cm-1": [390, 495], "kinetic_energy_percent": {"O": 73, "As": 17}}, {"branches": 3, "range_cm-1": [540, 656], "kinetic_energy_percent": {"Al": 47, "O": 37, "As": 16}}, {"branches": 2, "range_cm-1": [919, 936], "kinetic_energy_percent": {"O": 84, "As": 10}}, {"branches": 2, "range_cm-1": [980, 1036], "kinetic_energy_percent": {"O": 88}}], "zero_point_energy_meV_per_atom": 86.8, "vibrational_free_energy_meV_per_atom": {"50 K": 87, "100 K": 85, "200 K": 76, "298 K": 61, "600 K": -17, "1000 K": -172}, "vibrational_entropy_J_per_K_mol_atoms": {"50 K": 1.7, "100 K": 5.0, "200 K": 11.8, "298 K": 17.6, "600 K": 31.2, "1000 K": 42.9}, "isochoric_heat_capacity_J_per_K_mol_atoms": {"50 K": 3.0, "100 K": 6.9, "200 K": 12.8, "298 K": 16.6, "600 K": 21.8, "1000 K": 23.7}, "isochoric_specific_heat_at_298_K_J_per_g_K": 0.6, "mean_on_site_force_constant_N_per_m": {"Al": 455, "As": 873, "O": 335}, "rms_displacement_along_one_axis_at_298_K_Å": {"Al": 0.1, "As": 0.097, "O": 0.128}, "rms_displacement_along_one_axis_at_0_K_Å": {"Al": 0.048, "As": 0.039, "O": 0.064}, "rms_displacement_by_axis_at_298_K_Å": {"Al": {"c": 0.1, "perpendicular to c": 0.1}, "As": {"c": 0.098, "perpendicular to c": 0.096}, "O": {"c": 0.139, "perpendicular to c": 0.122}}}, "ground_state": {"method": "r²SCAN", "program": "dft", "energy_above_hull_meV_per_atom": 13, "magnetic_order": "none"}, "notes_on_the_results": {"notes": ["The zone's boundary is listed only where a wave doubles the cell. The softest mode there has 66% of its kinetic energy on O and 25% on As. O moves furthest.", "The remaining notes are on the crystal's structure and ground state.", "The crystal lies 13 meV per atom above another structure of this formula, a measured one (COD 9008401) in space group P3_221."]}, "run_times": {"this_property": ["r²SCAN single point, 43 runs: from 7 s (6 atoms, 128 k-points) to 18 s (12 atoms, 64 k-points) on 4 vCPUs (AMD EPYC), summing to 9.5 min.", "r²SCAN single point, 55 runs (24 atoms, 32 k-points): 6 to 20 s each on 16 vCPUs, summing to 9.1 min.", "r²SCAN DFPT permittivity and Born charges with their ground state (6 atoms, 5×5×5 k-mesh, further k-points of its own for the field's response): 10 s on 4 vCPUs (AMD EPYC).", "phonopy, phonon spectrum and thermal properties from given force constants (6 atoms): 4 s on 4 vCPUs (AMD EPYC).", "phonopy, phonon density of states from given force constants (6 atoms): 3 s on 4 vCPUs (AMD EPYC).", "phonopy, phonon dispersion from given force constants (6 atoms): 2 s on 4 vCPUs (AMD EPYC).", "Together these used 3.1 vCPU-hours."]}}